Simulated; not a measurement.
{"formula": "Rb2CuVS4", "space_group": "Fddd", "property": "relaxed structure and ground state", "method": {"name": "revPBE+D3", "program": "dft", "in_general": "The crystal is relaxed with density functional theory in a plane-wave PAW code, using revPBE+D3, with spin. That is revPBE, a GGA functional, with the D3(BJ) correction for dispersion forces. DFT starts from a learned potential's guess (PET-MAD or PET-OMat) where that lies near the starting structure, and from the starting structure too where the guess goes far. A few collinear magnetic orders are tried wherever a moment survives, and the relaxation keeps the starting symmetry unless such an order lowers it. All this is at 0 K, for perfectly ordered crystals, without zero-point energy, spin–orbit coupling or a Hubbard U."}, "values": {"volume_Å3_per_atom": 25.64, "density_g_per_cm3": 3.35, "formation_energy_eV_per_atom": -0.991, "band_gap_eV": 1.29, "least_direct_gap_eV": 1.56, "magnetic_order": "none"}, "structure": {"origin_choice": 2, "cell": {"a": 5.388, "b": 13.195, "c": 23.081}, "sites": [["Rb", "16g", 0.125, 0.125, 0.4468], ["Cu", "8a", 0.125, 0.125, 0.125], ["V", "8b", 0.125, 0.125, 0.625], ["S", "32h", 0.1076, 0.2796, 0.9294]], "relaxed_in": "revPBE+D3", "starting_structure": "a measured one from the Crystallography Open Database", "before_relaxation": {"space_group": "Fddd", "origin_choice": 2, "cell": {"a": 5.448, "b": 13.31, "c": 23.431}, "sites": [["Rb", "16g", 0.125, 0.125, 0.4469], ["Cu", "8a", 0.125, 0.125, 0.125], ["V", "8b", 0.125, 0.125, 0.625], ["S", "32h", 0.105, 0.2802, 0.9284]]}}, "measured": ["Measured at 293 K: a = 5.448 Å, b = 13.310 Å and c = 23.431 Å (Rumpf et al., European Journal of Solid State and Inorganic Chemistry 34, 1187, 1997; COD 4030899). The relaxed volume is 3.4% smaller. In the measured cell, the relaxed fractional coordinates put every atom within 0.03 Å of its measured place."], "notes_on_the_results": {"notes": ["Relaxed Rb₂CuVS₄: space group Fddd, 16 atoms in the primitive cell, 25.64 Å³ per atom, 3.35 g/cm³", "Neighbours: Rb has 8 S at 3.33 to 3.56 Å. Cu has 4 S at 2.29 Å and 2 V at 2.69 Å [CuS₄ tetrahedron, angles 102 to 113°]. V has 4 S at 2.18 Å and 2 Cu at 2.69 Å [VS₄ tetrahedron]. S has 1 V at 2.18 Å, 1 Cu at 2.29 Å (V–S–Cu 74°) and 4 Rb at 3.33 to 3.56 Å. The shortest Rb–Cu distance is 3.93 Å and Rb–V 3.93 Å.", "Formation energy: −0.991 eV per atom, from bcc Rb (space group Im-3m), fcc Cu (space group Fm-3m), bcc V (space group Im-3m) and orthorhombic S₈ (space group Fddd).", "Magnetism: no moments survive from a start with parallel spins.", "Band gap (revPBE+D3): 1.29 eV, indirect, from a point near k = (0.51, 0, 0.28) to a point near k = (0, 0, 0.5). The least direct gap is 1.56 eV, at a point near k = (0.46, 0, 0). Here k is in the reciprocal axes of the conventional cell."]}, "run_times": {"this_calculation": ["revPBE+D3 single point, 2 runs (16 atoms): 10 s (20 k-points, spin-polarised) and 16 s (160 k-points) on 4 vCPUs (AMD EPYC).", "revPBE+D3 relaxation (16 atoms, 20 k-points, 6 steps): 13 s on 4 vCPUs (AMD EPYC).", "revPBE+D3 single point with band energies, 3 runs (16 atoms, 20 k-points): from 8 s (bands at 7 k-points) to 18 s (bands at 28 k-points) on 4 vCPUs (AMD EPYC), summing to 38 s.", "s-dftd3, D3 dispersion energies at several volumes (16 atoms): 1 s on 4 vCPUs (AMD EPYC).", "Together these used 5.2 vCPU-minutes."]}}